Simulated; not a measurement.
{"material": "amorphous Hf₅₀La₃₉Si₁₁ oxynitride with 13% N", "nominal_atomic_percent": {"Hf": 18.55, "La": 14.47, "N": 8.18, "O": 54.72, "Si": 4.08}, "how_its_cells_were_made": "The learned potential PET-MAD-S 1.6 cooled 6 melts of about 97 atoms (starting temperature 4300 to 4500 K) at 95 to 99 K/ps, with its pressure corrected to DFT's, to 45% of their starting temperature, and then to 300 K in a few ps. VASP, in r²SCAN+rVV10 without spin, then relaxed each glass's atoms and volume at 0 K. Springs kept the hot anions from pairing. So fast a quench leaves more disorder than a real glass has, and the composition may really crystallise or unmix.", "cell": "Number 4 of 6. One cell's values scatter about the glass's.", "atoms_in_the_cell": {"Hf": 18, "La": 14, "N": 8, "O": 53, "Si": 4}, "structure": {"method": "A learned potential's quench, last relaxed in r²SCAN+rVV10 by our DFT code.", "cubic_cell_side_angstrom": 11.153, "positions_angstrom": {"Hf": [[2.48, 10.35, 5.95], [8.72, 8.04, 2.79], [6.33, 8.27, 0.79], [7.64, 6.85, 5.94], [3.36, 3.22, 5.93], [9.51, 3.21, 5.97], [6.65, 1.69, 6.02], [10.31, 5.65, 4.26], [0.91, 1.7, 7.23], [5.11, 1.82, 3.14], [8.91, 8.21, 9.37], [3.34, 7.18, 0.28], [1.4, 8.65, 3.19], [9.21, 0.56, 7.88], [9.68, 10.89, 4.71], [3.85, 0.9, 8.33], [6.15, 6.45, 9.07], [0.07, 8.08, 6.0]], "La": [[5.45, 9.56, 3.66], [1.55, 1.57, 3.28], [10.85, 6.58, 0.49], [2.46, 4.7, 9.13], [8.65, 2.61, 2.46], [6.2, 9.46, 7.75], [7.03, 0.61, 10.85], [3.54, 10.63, 0.58], [3.84, 6.98, 5.9], [10.43, 10.45, 1.06], [2.43, 5.05, 2.77], [1.33, 8.9, 9.12], [9.22, 4.04, 9.18], [5.35, 4.12, 0.74]], "N": [[5.33, 2.28, 7.66], [8.28, 2.28, 7.57], [0.86, 6.76, 4.52], [10.98, 1.19, 8.99], [5.2, 3.06, 4.92], [0.31, 9.78, 4.97], [7.65, 7.38, 7.82], [2.23, 1.18, 5.53]], "O": [[4.77, 7.31, 8.06], [3.14, 9.03, 4.44], [2.63, 1.47, 10.04], [4.33, 10.64, 6.84], [9.51, 3.54, 0.38], [3.89, 0.32, 2.82], [1.18, 10.68, 10.73], [4.83, 4.5, 9.36], [8.09, 10.94, 6.3], [1.91, 8.38, 6.82], [2.6, 2.64, 7.8], [3.34, 8.85, 10.33], [8.06, 2.37, 4.79], [1.72, 6.75, 10.08], [10.35, 0.88, 3.27], [10.37, 3.64, 4.19], [4.38, 5.56, 3.96], [5.45, 6.54, 11.1], [8.47, 9.89, 3.51], [6.13, 8.24, 5.6], [4.99, 11.13, 9.61], [6.02, 0.51, 4.52], [9.44, 6.07, 2.55], [2.11, 3.59, 4.48], [9.15, 5.21, 5.96], [9.12, 6.28, 10.01], [8.85, 0.87, 0.93], [10.6, 8.58, 10.49], [0.52, 4.07, 1.78], [6.37, 5.41, 5.5], [3.77, 3.03, 2.23], [6.68, 2.91, 10.1], [11.06, 3.5, 7.26], [6.0, 10.2, 1.1], [1.96, 11.03, 7.85], [10.71, 8.45, 2.31], [8.32, 10.36, 9.11], [3.25, 5.13, 0.45], [7.01, 4.69, 8.28], [4.33, 8.37, 1.62], [1.89, 7.26, 1.74], [0.4, 4.2, 10.25], [0.53, 1.84, 0.43], [1.5, 10.38, 2.25], [8.43, 8.48, 0.83], [6.35, 1.96, 1.61], [6.79, 8.33, 9.91], [6.75, 7.7, 2.71], [6.54, 4.3, 2.92], [9.29, 7.54, 4.89], [3.19, 5.0, 6.81], [10.31, 8.42, 7.78], [10.39, 1.13, 6.16]], "Si": [[1.04, 1.04, 10.19], [11.13, 3.4, 0.43], [5.98, 3.46, 8.72], [5.69, 4.6, 4.27]]}}, "density": {"method": "The volume that VASP's r²SCAN+rVV10 gave after the learned potential's quench.", "known_error": "It was 4% from the measured density (root mean square) in 45 oxide glasses and dense films.", "g_per_cm3": 7.46}, "thermal_conductivity": {"method": "Calculated by the harmonic theory of Allen and Feldman, in r²SCAN+rVV10 without spin, by our plane-wave PAW DFT code. That relaxed the cell's atoms again at its volume, to 0.003 eV/Å, and found its force constants by perturbation theory, at 500 eV and Γ. They were interpolated to 4×4×4 wavevectors, with the long-ranged forces of the Born charges. A mode's diffusivity sums its couplings to the others by the heat flux, and we gave that sum's delta function a Gaussian's standard deviation of 1 meV, which is four spacings of the lower half of the modes. The modes have Bose–Einstein statistics, and the structure is frozen at every temperature. Anharmonicity, the long free paths of sound waves, any electrons' heat and a film's interfaces are left out.", "known_error": "It usually reads low, and it failed its check on films. For about 55 bulk oxide glasses at room temperature, it gave a median 0.8 of the measured value, and 0.65 to 1.1 for eight in ten. About a quarter of those were measured as diffusivities, which we multiplied by our own heat capacities. For 19 oxide and nitride films the median was 0.8 too, but that range was 0.5 to 1.6, and it predicted the changes between one laboratory's films no better than assuming none. In–Zn and In–Ga–Zn oxides read 0.45 to 0.75, and no oxide of Hf or Zr could be checked. Other temperatures are nearly unchecked, and the cold values can be much lower still, as Si₃N₄'s was at 100 K.", "at_300_k_w_per_m_k": 0.699, "along_x_y_and_z_at_300_k_w_per_m_k": [0.684, 0.665, 0.749], "by_temperature_w_per_m_k": {"100 K": 0.381, "150 K": 0.503, "200 K": 0.592, "250 K": 0.655, "300 K": 0.699, "400 K": 0.754, "500 K": 0.784, "600 K": 0.802}}, "dielectric_response": {"method": "Perturbation theory in r²SCAN+rVV10 by our DFT code, on a shifted 2×2×2 mesh, with the ions' part from the harmonic modes at Γ. One soft mode can dominate that part in a cell.", "known_error": "These weren't themselves checked against measurements. In 356 oxide cells both constants were a median 2% above those of a method in VASP, whose static constant erred by about 25% against measured oxides. That one was 1.6 to 1.8 times too high for five of nine films with much La or Zr, and only 0.4 to 0.6 of the four highest measured constants, those of Nb₂O₅, SrTa₂O₆, LaLuO₃ and a bismuth borate.", "electronic_dielectric_constant": 4.33, "static_dielectric_constant": 20.0, "mean_born_charges_e": {"Hf": 4.47, "La": 4.24, "N": -2.85, "O": -2.46, "Si": 3.39}}, "run_times": ["r²SCAN+rVV10 relaxation, perturbation theory with a field and Allen–Feldman sums in our DFT code (97 atoms): 825 s on 16 vCPUs (AMD EPYC)."]}